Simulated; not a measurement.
{"formula": "CaCo2SiB", "space_group": "I4mm", "property": "Bader charges", "method": {"name": "r²SCAN, with Bader's analysis of the density", "program": "our DFT code", "known_error": "In our tests on over 100 crystals, our DFT code's and VASP's mean charges of an element differed by 0.01 e in the median, and by about 0.3 e at most, in perchlorates, where our DFT code's match a calculation with all the electrons."}, "notes": ["A Bader charge is not an oxidation state: in a salt it's usually smaller, and in an alloy it also counts how the atoms share the space.", "Our own script averages the atoms' charges, and gives any maximum of the density on a bond between two like atoms of a non-metal or metalloid to those atoms.", "Electrons between the atoms, as in an electride, count as an atom's unless the density has a maximum there.", "The remaining notes are on the crystal's structure and ground state.", "r²SCAN puts the magnetic metals Cr, Fe and Co too low in energy beside many of their compounds, so one that has been made can seem unstable, most of all where that element is among its competing phases."], "structure": {"cell": {"a": 3.681, "c": 10.097}, "sites": [["Ca", "2a", 0, 0, 0], ["Co", "4b", 0, 0.5, 0.2304], ["Si", "2a", 0, 0, 0.3492], ["B", "2a", 0, 0, 0.6522]], "relaxed_in": "r²SCAN", "starting_structure": "a calculated one from the Open Quantum Materials Database"}, "values": {"mean_charges_e": {"Ca": 1.38, "Co": -0.44, "Si": 0.05, "B": -0.56}, "mean_basin_volumes_Å3": {"Ca": 12.6, "Co": 13.3, "Si": 17.1, "B": 12.1}}, "ground_state": {"method": "r²SCAN", "program": "our DFT code", "energy_above_hull_meV_per_atom": 87, "magnetic_order": "none"}, "run_times": {"this_property": ["Our DFT code, r²SCAN single point with Bader charges (5 atoms, 1,600 k-points): 30 s on 4 vCPUs (Intel Xeon)."]}}